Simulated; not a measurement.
{"formula": "BiIrTe", "space_group": "P2_13", "property": "electronic permittivity and Born charges", "method": {"name": "HSE06 perturbation theory, with the ions held, on the structure from r²SCAN", "program": "dft", "known_error": "In our tests of HSE06 on 19 crystals without moments, the electronic permittivity was typically 2% from the measured one, and at worst 35% too low."}, "notes": ["The indices and the reflectance, at normal incidence, hold well below the gap and above the vibrations, and the polarisability is by Clausius and Mossotti's relation.", "Tensors have x along a and y in the plane of a and b, and a Born tensor is that of the atom at its site's listed position, with a row for each direction of the field.", "The structure's stability wasn't tested in HSE06.", "The values leave out spin–orbit coupling.", "The remaining notes are on the crystal's structure and ground state.", "With spin–orbit coupling a gap in r²SCAN is usually too narrow, so it needn't be nearer the real one than the gap without."], "caution": "Some of these results are doubtful; see the notes after them.", "values": {"electronic_permittivity": 20.7, "refractive_index": 4.55, "principal_refractive_indices": [4.546, 4.546, 4.546], "birefringence": 0.0, "reflectance_below_the_gap": 0.409, "electronic_polarisability_Å3_per_formula_unit": 14.7, "electronic_permittivity_tensor": [[20.7, 0, 0], [0, 20.7, 0], [0, 0, 20.7]], "born_charges_e": [{"site": "Bi", "mean": 3.57, "tensor": [[3.57, 0.22, 0.31], [0.31, 3.57, 0.22], [0.22, 0.31, 3.57]]}, {"site": "Ir", "mean": -4.66, "tensor": [[-4.66, -1.25, -0.43], [-0.43, -4.66, -1.25], [-1.25, -0.43, -4.66]]}, {"site": "Te", "mean": 1.09, "tensor": [[1.09, 0.41, -0.04], [-0.04, 1.09, 0.41], [0.41, -0.04, 1.09]]}]}, "structure": {"cell": {"a": 6.568}, "sites": [["Bi", "4a", 0.3688, 0.3688, 0.3688], ["Ir", "4a", 0.0067, 0.0067, 0.0067], ["Te", "4a", 0.6254, 0.6254, 0.6254]], "relaxed_in": "r²SCAN", "starting_structure": "a calculated one from the Alexandria database"}, "ground_state": {"method": "r²SCAN", "program": "dft", "energy_above_hull_meV_per_atom": 0, "magnetic_order": "none"}, "notes_on_the_results": {"notes": ["Where the gap without exact exchange is narrow or closed, as it is here, HSE06's electronic permittivity can be far off. In our test on PbS, as HSE06 relaxed it, it was 24% too low.", "The remaining notes are on the crystal's structure and ground state.", "Without spin–orbit coupling, a narrow gap in r²SCAN of a compound of Sb, Te, Hg or Tl can be too wide as well as too narrow."]}, "run_times": {"this_property": ["HSE06 single point (12 atoms, 32 k-points): 30 s on 16 vCPUs (AMD EPYC).", "HSE06 DFPT permittivity and Born charges with their ground state (12 atoms, 32 k-points, further k-points of its own for the field's response): 1.7 min on 32 vCPUs (AMD EPYC).", "Together these used 62 vCPU-minutes."]}}